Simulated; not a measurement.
{"formula": "TlGaSe2", "space_group": "C2/c", "property": "the gap and the moments in a hybrid functional", "method": {"name": "a hybrid functional, starting from the crystal as relaxed in r²SCAN+rVV10", "program": "dft", "settings": {"hybrid": "B3LYP"}, "run_in": "B3LYP", "as_run": ["The DFT code calculated the crystal as relaxed in r²SCAN+rVV10, with no atom moved, in B3LYP, which has 20% exact exchange at every range, with parameters fitted to molecules."], "in_general": "Bands and any moments are made self-consistent in the hybrid from the ground state's magnetic order, with atoms held and without spin–orbit coupling. The less a crystal screens, the more exact exchange it needs. In our tests against 125 nonmagnetic solids' measured gaps, HSE06 was mostly nearer where PBE0 gave under 5 eV, which averaged 0.5 too wide. PBE0 was nearer above. Beyond 6.5 eV both fell short. The DFT code gives the levels and the moments, and our own scripts find the band edges among them.", "caveats": ["Spin–orbit coupling, which is left out, may narrow this gap. In our tests on 202 insulators with thallium, pooled over methods from PBE and r²SCAN to hybrids and G₀W₀, it took 0.15 eV off the gap in the median, and up to 1.0."]}, "notes": ["The DFT code calculated the crystal as relaxed in r²SCAN+rVV10, with no atom moved, in B3LYP, which has 20% exact exchange at every range, with parameters fitted to molecules."], "structure": {"cell": {"a": 10.753, "b": 10.746, "c": 15.628, "beta": 100.84}, "sites": [["Tl", "8f", 0.0471, 0.2002, 0.391], ["Tl", "8f", 0.2165, 0.4426, 0.119], ["Ga", "8f", 0.0999, 0.1839, 0.6622], ["Ga", "8f", 0.1475, 0.4311, 0.8405], ["Se", "4e", 0, 0.4337, 0.25], ["Se", "4e", 0, 0.9546, 0.25], ["Se", "8f", 0.0499, 0.306, 0.9361], ["Se", "8f", 0.2045, 0.0632, 0.5667], ["Se", "8f", 0.2391, 0.1936, 0.2469]], "relaxed_in": "r²SCAN+rVV10", "starting_structure": "a measured one from the Crystallography Open Database"}, "values": {"band_gap_by_B3LYP_in_eV": 2.3}, "notes_on_the_results": {"notes": ["Band gap (B3LYP): 2.30 eV, indirect, from Γ to a point near k = (0, 0.24, 0). At their nearest, the two edges' k-points lie 0.14 Å⁻¹ apart. The least direct gap is 2.33 eV, at Γ. Spin–orbit coupling, which is left out, may narrow this gap. In our tests on 202 insulators with thallium, pooled over methods from PBE and r²SCAN to hybrids and G₀W₀, it took 0.15 eV off the gap in the median, and up to 1.0. r²SCAN+rVV10's own gap is 1.52 eV, and its least direct gap is 1.61 eV. Here k is in the reciprocal axes of the conventional cell."]}, "run_times": {"this_calculation": ["B3LYP single point with band energies (32 atoms, 12 k-points, bands at 5 k-points): 1.7 min on 32 vCPUs (Intel Xeon)."]}}